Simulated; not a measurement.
{"material": "amorphous SiO₂/largely crystalline HfO₂ with an oxide layer of 75% Zr and 25% B", "family": "dipole layers between amorphous silica and largely crystalline hafnia", "design": {"dopant": "B", "codopant": "Zr", "share": 75}, "added_cations_1e14_per_cm2": {"B": 1.81, "Zr": 5.44}, "method": "Learned potentials made this structure. NEP89 quenched the two films, and PET-MAD relaxed them, and then, with every mass set to 25 u, melted the middle of the stack at 5000 K, held it at 3200 K for 4.5 ps, cooled it to 1400 K in 9 ps and then to 100 K, and relaxed it. r²SCAN at 500 eV (PAW, Γ point, dipole correction) then relaxed it for up to 12 steps, towards 0.12 eV/Å. Atoms tagged 0 stayed where the potentials put them, and those tagged 2 moved as one body. The undoped stacks' and crystalline oxides' values were calculated beforehand in the DFT code, with the same PAW files. A threshold shift is the vacuum step of a blank, which is the same stack with a layer of HfO₂, less this stack's.", "check_against_measurements": "This method missed its check: for six elements, differences between mean shifts were 0.32 V off, where 0.25 was allowed and predicting no change gives 0.44. That supports a large change's direction, and not its size. The other quantities are unchecked. No measured shift was compared for B. No measured shift was compared for Zr.", "limits": "There is no silicon channel, gate metal or fixed charge, and the layer was put at the interface by hand. The potentials have no explicit long-range electrostatics. PET-MAD's energies favour large dipoles more than r²SCAN's do, so it probably exaggerates differences between layers. The slab's free faces can set its gap. The melt's height is fixed by an assumed volume for each oxide, which the added thickness mostly repeats.", "note": "This is one small glass. Its step scatters from glass to glass by 0.6 to 1.2 V, depending on the layer, so only the mean of many is a prediction. A state's shares are as the DFT code divides it among the atoms, and another division would give other shares.", "zero_of_the_shifts": "The blank only adds HfO₂ to HfO₂, which should shift nothing, yet its vacuum step lies 0.26 ± 0.05 V from that of the stack with no layer, for an unknown cause. So the zero of these shifts is unsure by about that much, and those from the blank were mostly more negative than the measured ones. This layer's mean shift is negative from the blank and positive from the stack with no layer, so the calculation doesn't show which way it moves a threshold.", "threshold_shift_of_all_cells_V": {"mean": -0.106, "standard_error": 0.074, "cells": 128, "mean_from_the_stack_with_no_layer": 0.158}, "r2SCAN": {"vacuum_step_hafnia_less_silica_eV": -0.344, "slab_gap_eV": 4.105, "highest_filled_state_shares": {"O": 0.95, "Si": 0.0, "Hf": 0.04, "Zr": 0.01, "B": 0.0}, "lowest_empty_state_shares": {"O": 0.3, "Si": 0.02, "Hf": 0.05, "Zr": 0.63, "B": 0.0}, "threshold_shift_V": -1.655, "largest_force_left_eV_per_angstrom": 0.107, "dopants": {"B": {"effective_coordination_number": 2.98, "oxygen_bond_angstrom": 1.375, "share_of_its_oxygens_on_Si": 0.0, "share_of_its_oxygens_on_Hf": 0.67}, "Zr": {"effective_coordination_number": 4.92, "oxygen_bond_angstrom": 2.067, "share_of_its_oxygens_on_Si": 0.32, "share_of_its_oxygens_on_Hf": 0.64}}, "Si_O_Si_bridges": 41, "oxygens_on_one_Si": 13, "O_O_bonds": 0}, "HSE06_on_that_structure": {"vacuum_step_hafnia_less_silica_eV": -0.408, "slab_gap_eV": 5.217}, "structure_from_the_learned_potentials": {"cell_angstrom": [10.5, 10.5, 29.0], "elements": "O O O O Si O O Si O O O Si O O Si O O Si O O O O O O O O O O Si O Si O Si O O Si O Si O O O O Si O Si O O Si O O Si Si Si O O Si O O O O O Si Si O Si Si O Si Si Si O O O O O O O O O O O Hf Hf O Hf Hf O O O O O O O O O O O O O Hf O Hf O Hf O O O Hf O O O O Hf O O O O O Hf O Hf O Hf Hf Hf Hf Hf Hf Hf Hf O O O Hf Hf O O Hf O O O Hf O Hf O O Zr Zr O O Zr O Zr O O O O B O O O Zr O Zr B O O", "tags": "10111101010011110011001101001001100010001001010101010111000000010100100111211111222121211122212122222212121112221111221211211111212212222222111211111111111111111111111", "positions_angstrom": [[0.941, 1.963, 9.978], [8.316, 8.392, 5.563], [6.618, 3.357, 10.864], [2.073, 0.634, 12.215], [10.256, 2.8, 10.712], [7.996, 3.975, 12.976], [6.318, 6.711, 5.385], [5.1, 3.622, 10.219], [1.421, 1.264, 5.638], [6.438, 9.489, 12.879], [6.534, 1.057, 6.064], [5.37, 5.598, 6.076], [4.344, 0.517, 10.774], [4.604, 4.997, 9.527], [9.674, 9.092, 13.428], [0.515, 3.947, 11.566], [9.181, 1.003, 5.705], [1.27, 0.757, 8.936], [8.724, 10.319, 13.958], [6.945, 1.561, 12.892], [0.269, 9.429, 5.839], [5.67, 9.144, 5.871], [8.68, 7.992, 12.781], [3.439, 7.34, 9.446], [2.613, 5.385, 7.68], [9.659, 5.887, 10.417], [7.86, 4.992, 8.241], [8.038, 2.604, 7.421], [7.292, 4.988, 14.024], [3.978, 0.631, 5.839], [2.709, 4.539, 6.295], [1.878, 6.117, 11.039], [3.106, 7.2, 11.063], [3.137, 3.019, 6.592], [5.168, 0.045, 8.137], [8.206, 8.943, 8.464], [1.332, 9.96, 9.871], [0.126, 0.5, 6.222], [1.202, 4.577, 5.703], [2.591, 0.856, 8.009], [4.051, 3.289, 11.369], [9.595, 8.329, 7.885], [6.825, 8.054, 6.146], [1.756, 2.744, 14.052], [2.78, 1.459, 6.508], [5.012, 2.482, 9.013], [8.992, 4.563, 5.901], [0.411, 5.588, 11.529], [10.44, 6.802, 5.911], [6.58, 0.397, 15.291], [10.389, 5.257, 6.384], [1.558, 9.813, 11.498], [3.793, 6.082, 8.52], [0.155, 9.482, 12.224], [9.324, 3.447, 9.588], [7.119, 0.19, 13.761], [3.939, 5.173, 5.408], [8.042, 10.459, 7.898], [7.034, 8.044, 7.775], [0.086, 0.824, 7.834], [4.993, 6.322, 7.477], [9.786, 8.22, 6.27], [7.77, 4.099, 6.891], [7.846, 8.716, 10.057], [9.235, 4.966, 9.11], [4.686, 0.953, 9.347], [6.305, 4.276, 6.233], [5.329, 0.082, 6.514], [7.636, 2.73, 12.013], [7.97, 1.132, 6.786], [10.423, 5.112, 8.018], [2.582, 8.595, 11.638], [5.117, 7.106, 15.459], [9.971, 3.65, 19.88], [5.596, 7.137, 23.561], [7.175, 5.31, 17.86], [4.368, 3.52, 19.989], [6.833, 7.273, 19.534], [7.386, 2.596, 16.13], [3.349, 4.402, 13.713], [8.359, 1.885, 21.799], [1.639, 8.882, 23.188], [4.225, 0.134, 22.088], [5.203, 2.258, 17.77], [9.473, 3.636, 22.088], [5.863, 5.32, 19.473], [5.637, 5.38, 21.605], [9.545, 7.112, 19.949], [8.157, 2.001, 18.512], [9.859, 0.135, 19.924], [8.038, 7.132, 23.614], [2.786, 0.133, 23.612], [3.11, 5.384, 21.8], [1.571, 7.167, 19.53], [0.346, 7.135, 23.56], [9.701, 5.664, 17.759], [5.596, 3.633, 23.563], [0.388, 8.882, 21.602], [2.787, 3.633, 23.615], [1.638, 5.383, 23.187], [8.038, 0.133, 23.612], [6.891, 8.882, 23.189], [1.445, 4.737, 15.224], [1.639, 1.881, 23.188], [1.77, 7.486, 16.573], [0.387, 5.384, 21.601], [1.72, 2.148, 18.277], [3.038, 6.844, 18.183], [4.272, 7.205, 19.903], [3.11, 1.884, 21.799], [8.361, 8.882, 21.798], [8.358, 5.384, 21.798], [0.296, 8.826, 19.525], [6.662, 6.256, 13.16], [4.701, 8.172, 17.565], [4.68, 0.17, 19.981], [8.037, 3.635, 23.615], [5.637, 1.875, 21.606], [4.544, 6.103, 13.829], [0.386, 1.874, 21.604], [3.358, 3.436, 18.284], [5.852, 4.374, 14.616], [6.889, 1.881, 23.19], [5.505, 8.927, 19.416], [10.221, 1.889, 18.941], [0.32, 5.473, 19.437], [8.501, 4.128, 16.89], [1.125, 6.668, 14.719], [4.224, 3.634, 22.092], [6.151, 1.89, 19.518], [2.787, 7.133, 23.613], [5.638, 8.881, 21.605], [1.656, 9.573, 18.335], [9.475, 0.134, 22.086], [6.89, 5.383, 23.19], [3.11, 8.883, 21.798], [0.346, 3.635, 23.557], [4.225, 7.135, 22.089], [5.597, 0.134, 23.561], [0.346, 0.134, 23.56], [6.866, 3.687, 19.901], [0.766, 9.402, 16.586], [1.678, 0.402, 15.675], [9.475, 7.134, 22.086], [4.404, 5.28, 18.0], [10.19, 3.039, 17.003], [5.338, 2.549, 15.628], [8.236, 7.136, 18.09], [9.848, 0.493, 17.027], [1.979, 4.959, 18.41], [7.042, 7.976, 11.826], [3.341, 3.024, 16.268], [7.858, 0.647, 16.995], [10.493, 8.502, 14.729], [4.497, 1.603, 14.145], [4.506, 6.864, 11.865], [0.166, 6.161, 12.997], [5.605, 7.761, 16.541], [6.942, 8.013, 16.756], [9.718, 8.537, 17.772], [6.802, 10.328, 18.542], [3.297, 2.063, 12.704], [2.799, 7.031, 13.956], [1.388, 2.246, 16.131], [2.192, 4.035, 14.319], [8.348, 5.217, 15.222], [9.081, 2.058, 11.573]]}, "structure_after_r2SCAN": {"cell_angstrom": [10.5, 10.5, 29.0], "elements": "O O O O Si O O Si O O O Si O O Si O O Si O O O O O O O O O O Si O Si O Si O O Si O Si O O O O Si O Si O O Si O O Si Si Si O O Si O O O O O Si Si O Si Si O Si Si Si O O O O O O O O O O O Hf Hf O Hf Hf O O O O O O O O O O O O O Hf O Hf O Hf O O O Hf O O O O Hf O O O O O Hf O Hf O Hf Hf Hf Hf Hf Hf Hf Hf O O O Hf Hf O O Hf O O O Hf O Hf O O Zr Zr O O Zr O Zr O O O O B O O O Zr O Zr B O O", "tags": "10111101010011110011001101001001100010001001010101010111000000010100100111211111222121211122212122222212121112221111221211211111212212222222111211111111111111111111111", "positions_angstrom": [[1.013, 2.006, 9.931], [8.316, 8.392, 5.563], [6.622, 3.223, 10.563], [1.704, 0.582, 12.197], [10.264, 2.774, 10.662], [7.902, 3.846, 12.728], [6.318, 6.711, 5.385], [5.07, 3.566, 10.081], [1.421, 1.264, 5.638], [6.2, 9.408, 12.692], [6.534, 1.057, 6.064], [5.37, 5.598, 6.076], [3.803, 0.616, 10.541], [4.611, 5.01, 9.503], [9.454, 8.976, 13.223], [0.485, 3.949, 11.504], [9.181, 1.003, 5.705], [1.27, 0.757, 8.936], [8.523, 10.229, 13.756], [6.829, 1.431, 12.558], [0.269, 9.429, 5.839], [5.67, 9.144, 5.871], [8.419, 7.856, 12.721], [3.382, 7.369, 9.377], [2.613, 5.385, 7.68], [9.609, 5.903, 10.38], [7.86, 4.992, 8.241], [8.038, 2.604, 7.421], [7.184, 4.867, 13.755], [3.978, 0.631, 5.839], [2.709, 4.539, 6.295], [1.824, 6.106, 10.94], [3.002, 7.241, 10.986], [3.137, 3.019, 6.592], [5.168, 0.045, 8.137], [8.206, 8.943, 8.464], [1.206, 9.921, 9.78], [0.126, 0.5, 6.222], [1.202, 4.577, 5.703], [2.591, 0.856, 8.009], [4.093, 3.25, 11.276], [9.595, 8.329, 7.885], [6.825, 8.054, 6.146], [1.567, 2.758, 13.796], [2.78, 1.459, 6.508], [4.799, 2.487, 8.846], [8.992, 4.563, 5.901], [0.363, 5.588, 11.453], [10.44, 6.802, 5.911], [6.41, 0.44, 15.025], [10.389, 5.257, 6.384], [1.33, 9.758, 11.42], [3.793, 6.082, 8.52], [-0.126, 9.305, 11.95], [9.351, 3.437, 9.537], [6.928, 0.113, 13.509], [3.939, 5.173, 5.408], [8.042, 10.459, 7.898], [7.034, 8.044, 7.775], [0.086, 0.824, 7.834], [4.993, 6.322, 7.477], [9.786, 8.22, 6.27], [7.77, 4.099, 6.891], [7.81, 8.71, 10.032], [9.235, 4.966, 9.11], [4.346, 0.985, 9.148], [6.305, 4.276, 6.233], [5.329, 0.082, 6.514], [7.59, 2.604, 11.756], [7.97, 1.132, 6.786], [10.423, 5.112, 8.018], [2.427, 8.604, 11.576], [5.043, 7.138, 15.119], [9.79, 3.914, 19.46], [5.455, 7.365, 23.094], [7.076, 5.523, 17.454], [4.27, 3.775, 19.542], [6.708, 7.484, 19.07], [7.358, 2.588, 15.732], [3.216, 4.354, 13.447], [8.218, 2.113, 21.332], [1.498, 9.11, 22.721], [4.084, 0.362, 21.621], [5.145, 2.451, 17.393], [9.331, 3.863, 21.621], [5.759, 5.489, 19.027], [5.496, 5.608, 21.138], [9.395, 7.328, 19.468], [8.141, 2.165, 18.058], [9.705, 0.346, 19.482], [7.897, 7.359, 23.147], [2.645, 0.361, 23.145], [2.969, 5.612, 21.333], [1.418, 7.378, 19.093], [0.204, 7.363, 23.093], [9.602, 5.884, 17.273], [5.455, 3.861, 23.096], [0.247, 9.109, 21.136], [2.646, 3.861, 23.149], [1.497, 5.611, 22.721], [7.896, 0.36, 23.145], [6.75, 9.11, 22.722], [1.379, 4.722, 15.032], [1.498, 2.109, 22.721], [1.704, 7.64, 16.258], [0.246, 5.612, 21.134], [1.662, 2.314, 17.978], [2.954, 7.013, 17.818], [4.15, 7.428, 19.465], [2.968, 2.112, 21.332], [8.22, 9.11, 21.332], [8.217, 5.612, 21.331], [0.131, 9.041, 19.077], [6.53, 6.086, 12.85], [4.588, 8.372, 17.122], [4.59, 0.385, 19.51], [7.896, 3.862, 23.148], [5.496, 2.103, 21.139], [4.438, 6.025, 13.608], [0.245, 2.102, 21.137], [3.276, 3.62, 17.832], [5.73, 4.284, 14.34], [6.748, 2.109, 22.723], [5.414, 9.136, 18.955], [10.211, 2.142, 18.665], [0.203, 5.702, 18.966], [8.361, 4.142, 16.694], [1.012, 6.641, 14.576], [4.083, 3.862, 21.625], [6.106, 2.028, 19.089], [2.646, 7.361, 23.146], [5.496, 9.109, 21.138], [1.522, 9.787, 17.954], [9.334, 0.362, 21.62], [6.748, 5.611, 22.723], [2.968, 9.111, 21.331], [0.205, 3.863, 23.09], [4.083, 7.363, 21.622], [5.456, 0.362, 23.094], [0.204, 0.361, 23.093], [6.796, 3.857, 19.406], [0.741, 9.55, 16.168], [1.769, 0.447, 15.301], [9.334, 7.362, 21.619], [4.313, 5.464, 17.537], [10.146, 3.262, 16.776], [5.26, 2.445, 15.284], [8.121, 7.331, 17.629], [9.965, 0.792, 16.469], [1.898, 5.142, 18.046], [6.832, 7.873, 11.674], [3.245, 2.989, 15.891], [7.925, 0.716, 16.602], [10.374, 8.496, 14.481], [4.343, 1.538, 13.783], [4.44, 6.942, 11.724], [0.037, 6.184, 12.877], [5.498, 7.918, 16.134], [6.829, 8.223, 16.304], [9.508, 8.878, 17.31], [6.779, 10.518, 18.167], [3.083, 2.002, 12.441], [2.665, 6.916, 13.733], [1.223, 2.238, 15.834], [2.08, 4.015, 14.089], [8.216, 5.141, 14.946], [9.08, 1.951, 11.423]]}, "run_times": ["melt and quench of 2 cells with the learned potential PET-MAD, 64 runs (167 atoms): 2,121 to 6,222 s each on 4 vCPUs (AMD EPYC, Intel Xeon).", "r²SCAN relaxation, 128 runs (167 atoms): 126 to 1,137 s each on 16 vCPUs (AMD EPYC, Intel Xeon).", "HSE06 single point, 4 runs (167 atoms): 639 to 1,405 s each on 16 vCPUs (AMD EPYC, Intel Xeon)."]}